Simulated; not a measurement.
{"formula": "C10H8AgN2O10V4", "space_group": "P-1", "property": "orbital make-up of the electronic states", "method": {"name": "r²SCAN+rVV10, with Löwdin's projections of the states", "program": "our DFT code", "known_error": "In our tests on 61 crystals, our DFT code and VASP agreed within 0.05 eV on a centre and 1 point on a share nine times in ten, but another choice of orbitals often changes a share by 10 to 60% of itself, and typically moves a centre by 0.1 eV, or by 0.3 for an early metal's d and 0.7 for a metal's p."}, "notes": ["Our DFT code projects the states on free atoms' orbitals, made orthogonal by Löwdin's method, and our own script averages over energy, so counts and shares are approximate.", "A shell's centre is the mean energy of the middle 80% of its filled states, over all its element's atoms, and its marks are the means around their 10% and 90% points. Its count includes its share of the bonds, so a formally empty shell has one too.", "Energies are from the Fermi level, and states are counted down to −12 eV. A shell may have gaps between its marks, so its centre is a mean and needn't be a level. Weight in a distant band can pull a mark far out, and the centre too.", "Densities of states are of both spins, and are converged to about 5%, except beside narrow peaks and in dips. Those at the Fermi level are averaged over about 0.1 eV, so beside a steep edge they take in its tail.", "The rest of the states lies in shells that aren't named, such as most elements' outer s, or in no orbital, as between the atoms. Most metals' empty p shells aren't projected on, so their neighbours' counts and shares take in part of that weight.", "The remaining notes are on the crystal's structure and ground state.", "Without a U, r²SCAN+rVV10 can turn an insulating salt or complex with moments into a metal.", "r²SCAN+rVV10 can give a metal moments that are too large, or that the real one lacks, and can choose the wrong order."], "caution": "Some of these results are doubtful; see the notes after them.", "values": {"filled_shells": {"Ag 4d": {"electrons_per_atom": 9.7, "centre_eV": -3.02, "lower_mark_eV": -4.8, "upper_mark_eV": -1.8}, "V 3d": {"electrons_per_atom": 2.9, "centre_eV": -5.19, "lower_mark_eV": -6.8, "upper_mark_eV": -2.2}, "C 2p": {"electrons_per_atom": 2.6, "centre_eV": -5.96, "lower_mark_eV": -9.8, "upper_mark_eV": -2.4}, "O 2p": {"electrons_per_atom": 4.7, "centre_eV": -4.54, "lower_mark_eV": -6.6, "upper_mark_eV": -2.9}, "N 2p": {"electrons_per_atom": 3.4, "centre_eV": -5.72, "lower_mark_eV": -9.8, "upper_mark_eV": -2.3}, "H 1s": {"electrons_per_atom": 0.7, "centre_eV": -6.98, "lower_mark_eV": -10.4, "upper_mark_eV": -4.3}}, "states_at_the_fermi_level_per_eV_per_atom": 0.065, "mean_states_per_eV_per_atom_in_ranges_from_the_fermi_level": {"−1.5 to 0 eV": 0.057, "−0.3 to 0 eV": 0.067, "0 to 0.3 eV": 0.095, "0 to 1.5 eV": 0.12}, "shares_at_the_fermi_level_percent": {"V 3d": 85, "O 2p": 13, "the rest": 1}, "states_at_the_fermi_level_per_eV_per_atom_of_its_element": {"Ag 4d": 0.001, "V 3d": 0.48, "C 2p": 0.0, "O 2p": 0.03, "N 2p": 0.0, "H 1s": 0.0}}, "structure": {"cell": {"a": 3.537, "b": 10.353, "c": 20.99, "alpha": 89.56, "beta": 89.28, "gamma": 83.95}, "sites": [["Ag", "2i", 0.0264, 0.0781, 0.2468], ["V", "2i", 0.2376, 0.5197, 0.0593], ["V", "2i", 0.2479, 0.4893, 0.5603], ["V", "2i", 0.2777, 0.4402, 0.2159], ["V", "2i", 0.2825, 0.3803, 0.7051], ["C", "2i", 0.1921, 0.9342, 0.3695], ["C", "2i", 0.2497, 0.0614, 0.863], ["C", "2i", 0.2152, 0.8459, 0.889], ["C", "2i", 0.3358, 0.1463, 0.3742], ["C", "2i", 0.3032, 0.9109, 0.4316], ["C", "2i", 0.3777, 0.087, 0.9228], ["C", "2i", 0.343, 0.8645, 0.9498], ["C", "2i", 0.4457, 0.1305, 0.4368], ["C", "2i", 0.4303, 0.9875, 0.968], ["C", "2i", 0.4363, 0.0104, 0.467], ["O", "2i", 0.1867, 0.6664, 0.0819], ["O", "2i", 0.2057, 0.619, 0.6004], ["O", "2i", 0.2369, 0.5568, 0.2915], ["O", "2i", 0.2394, 0.5436, 0.4671], ["O", "2i", 0.2426, 0.4972, 0.7807], ["O", "2i", 0.2452, 0.5254, 0.9632], ["O", "2i", 0.2747, 0.4257, 0.1307], ["O", "2i", 0.2871, 0.3643, 0.6196], ["O", "2i", 0.3262, 0.2934, 0.2411], ["O", "2i", 0.3233, 0.2352, 0.7312], ["N", "2i", 0.1709, 0.9425, 0.8459], ["N", "2i", 0.2101, 0.0499, 0.3409], ["H", "2i", 0.0838, 0.8595, 0.3414], ["H", "2i", 0.2105, 0.1373, 0.8271], ["H", "2i", 0.1446, 0.7515, 0.8741], ["H", "2i", 0.3492, 0.2378, 0.3496], ["H", "2i", 0.2829, 0.8146, 0.4509], ["H", "2i", 0.4371, 0.185, 0.9324], ["H", "2i", 0.3672, 0.7825, 0.9823], ["H", "2i", 0.546, 0.2128, 0.4602]], "relaxed_in": "r²SCAN+rVV10", "starting_structure": "a measured one from the Crystallography Open Database"}, "ground_state": {"method": "r²SCAN+rVV10", "program": "our DFT code", "energy_above_hull_meV_per_atom": 188, "magnetic_order": "ferromagnetic", "kind_of_order_is_decided_in_this_method": false}, "notes_on_the_results": {"notes": ["What a shell has below the lowest energy that is counted, as in the 2s bands of N, O and F, is left out, so its count can be short. That limit may run through a band here, so the marks and centres of H 1s may depend on it.", "Within 1.5 eV of the Fermi level the density of states, per eV and atom and averaged over about 0.1 eV, is highest (0.35) at +1.05 eV. It stays above half of that from +0.93 to +1.18 eV. Unaveraged, it is under 0.002, as in a gap or a very light band, from about −0.78 to −0.43 eV.", "The remaining notes are on the crystal's structure and ground state.", "The magnetic order is undecided, since the lowest states are too close to rank with confidence.", "The ground state's Fermi level lies about 0.4 eV above a gap of about 0.4 eV, with 2 electrons between them for every 70 atoms, and about 0.3 eV below a gap of about 0.3 eV, with 2 holes between them for every 70 atoms."]}, "run_times": {"this_property": ["Our DFT code, r²SCAN+rVV10 single point with density of states (70 atoms, 120 k-points, 532-point k-mesh for the density of states, spin-polarised): 22 min on 16 vCPUs (AMD EPYC)."]}}